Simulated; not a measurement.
{"formula": "CsRb3Au6S5", "space_group": "P31m", "property": "refractive index and optical absorption", "method": {"name": "r²SCAN+rVV10 by independent particles, moved to HSE06's gap, without excitons, local fields, phonons or spin–orbit coupling", "program": "dft", "known_error": "In our tests on 54 crystals with direct gaps over 1.2 eV, it missed the refractive index measured below the gap by 3% on average, while Abbe numbers were about a quarter too high, and absorption near the edge was often only half the measured."}, "notes": ["If p, d or f levels of Au form a band edge, spin–orbit coupling mixes them, which can brighten a weak or forbidden transition, though not one that parity forbids.", "The onsets share the error of HSE06's gap. In our tests on 150 semiconductors to which it gave 1 to 4 eV, HSE06 missed the measured gap by 0.3 eV on average, and was up to about 1 eV too narrow in ionic ones.", "Coordinates of k are in the reciprocal axes of the conventional cell.", "The remaining notes are on the crystal's structure and ground state.", "The gap in r²SCAN+rVV10 is typically 20 to 30% too narrow, by our tests.", "With spin–orbit coupling a gap in r²SCAN+rVV10 is usually too narrow, so it needn't be nearer the real one than the gap without."], "caution": "Some of these results are doubtful; see the notes after them.", "structure": {"cell": {"a": 9.945, "c": 5.11}, "sites": [["Cs", "1a", 0, 0, 0], ["Rb", "3c", 0.4007, 0, 0.3115], ["Au", "6d", 0.1724, 0.717, 0.7833], ["S", "2b", "1/3", "2/3", 1.0445], ["S", "3c", 0.7445, 0, 0.5152]], "relaxed_in": "r²SCAN+rVV10", "starting_structure": "a calculated one, made by putting other elements into a structure from the Materials Project or the Crystallography Open Database and relaxing it with the learned potential PET-OMat"}, "values": {"refractive_index_at_long_wavelengths": 2.23, "electronic_permittivity": 4.97, "refractive_index_at_589_nm": 2.35, "refractive_index_at_589_nm_by_polarisation": {"across c": 2.41, "along c": 2.24}, "birefringence_at_long_wavelengths": 0.137, "birefringence_at_589_nm": 0.171, "abbe_number": 13, "onset_of_direct_absorption_at_1_per_μm_eV": 3.22, "onset_above_band_gap_eV": 0.22, "onset_of_direct_absorption_at_10_per_μm_eV": 3.76, "direct_absorption_at_589_nm_per_μm": 0, "efficiency_of_an_ideal_solar_cell_0.5_μm_thick_by_direct_absorption_percent": 2.7}, "ground_state": {"method": "r²SCAN+rVV10", "program": "dft", "energy_above_hull_meV_per_atom": 12, "magnetic_order": "none"}, "notes_on_the_results": {"notes": ["Every transition is moved up by 0.65 eV, which makes the least direct gap 3.09 eV, as in HSE06. The band gap in HSE06 is 3.00 eV, and without phonons nothing is absorbed between the two.", "The transition across r²SCAN+rVV10's least direct gap, at a point near k = (0.35, 0.31, 0.02), is weak: its Kane energy 2|p|²/m is 0.15 eV, as a mean over polarisations (0.23 across c and 0.00 along c). That is summed over the 2 transitions within about 0.03 eV of the lowest. The first transition at that point whose mean Kane energy is 1 eV or more lies 0.68 eV higher.", "The polarisations' onsets lie close together: their spread, from where one reaches 1 per μm to where all do, is 0.03 eV.", "Up to 10 eV, the mean ε₂, smoothed by 0.1 eV, has peaks of 5.1 at 4.0 eV, 6.5 at 4.5 eV, 6.9 at 6.1 eV and 3.6 at 9.0 eV.", "Sunlight (AM1.5G) offers 1.8 mA/cm² above the band gap of 3.00 eV, of which a film 500 nm thick on a mirror, with no reflection at its front, absorbs 1.1 by direct transitions. With only the radiative loss of a perfect absorber with that gap, a film's efficiency would be 2.7%.", "Spin–orbit coupling, which is left out, narrows the least direct gap by 0.10 eV, and may move the onsets by as much."]}, "run_times": {"this_property": ["HSE06 single point with band energies (15 atoms, 24 k-points, bands at 4 k-points): 46 s on 16 vCPUs (AMD EPYC).", "r²SCAN+rVV10 single point with independent-particle optics (15 atoms, 54 k-points, 168 bands, k·p interpolation between the k-points): 69 s on 4 vCPUs (AMD EPYC).", "r²SCAN+rVV10 single point with independent-particle optics (15 atoms, 54 k-points, 1 k-point for the optics, 29 empty bands): 48 s on 4 vCPUs (AMD EPYC).", "Together these used 20 vCPU-minutes."]}}